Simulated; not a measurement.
{"formula": "Cr5Sb4", "space_group": "I4/m", "property": "Mössbauer parameters", "of": {"nucleus": "121Sb"}, "method": {"name": "r²SCAN", "program": "dft", "known_error": "In our tests its isomer shifts missed 16 measured ones by 0.5 mm/s on average, and its quadrupole couplings missed 83 measured ones of various elements, three of them Sb's, by 10% in the median."}, "notes": ["The parameters are for atoms at rest. Velocities are for the γ ray of 37.13 keV. The coupling is eQVzz, for the ground level's tabulated quadrupole moment Q of −543 mb (Stone, IAEA, INDC(NDS)-0833, 2021).", "The hyperfine field rests on the calculated magnetic order, leaves out its orbital and dipolar parts, and isn't given as a value. At Sb in Pd₂MnSb it was 15% too large (Phys. Rev. C 13, OSTI 7362589).", "The isomer shift is against InSb, from the density at the nucleus by a straight line that is fitted to the measured shifts of 16 sites. In our tests that line put InSb itself at +0.47 mm/s, and not at zero. How well it ranks similar crystals hasn't been tested.", "Spin–orbit coupling is left out, which can move the gradients at and beside Sb. In our tests it moved some heavy elements' by next to nothing, and Bi's in Bi₂Se₃ by over half.", "The gradients are those of the magnetic state, whose order, uneven filling of the orbitals or slight distortion can give a site a gradient or an asymmetry that the structure's symmetry forbids.", "The remaining notes are on the crystal's structure and ground state.", "r²SCAN puts the magnetic metals Cr, Fe and Co too low in energy beside many of their compounds, so one that has been made can seem unstable, most of all where that element is among its competing phases.", "r²SCAN can give a metal moments that are too large, or that the real one lacks, and can choose the wrong order.", "r²SCAN's large moments on Cr made several metals' volumes over 5% too large in our tests."], "values": {"sites": {"Sb": {"isomer_shift_mm_per_s": -0.08, "quadrupole_coupling_mm_per_s": -3.75, "Vzz_1e21_V_per_m2": 8.56, "asymmetry": 0.15, "Vzz_axis": "at right angles to c", "contact_hyperfine_field_T": null}}}, "structure": {"cell": {"a": 9.907, "c": 3.821}, "sites": [["Cr", "2a", 0, 0, 0], ["Cr", "8h", 0.3175, 0.3916, 0], ["Sb", "8h", 0.0651, 0.278, 0]], "relaxed_in": "r²SCAN", "starting_structure": "a guess, made by putting other elements into another crystal's structure, and relaxing or resizing it with learned potentials"}, "ground_state": {"method": "r²SCAN", "program": "dft", "energy_above_hull_meV_per_atom": 124, "magnetic_order": "antiferromagnetic"}, "notes_on_the_results": {"notes": ["At Sb the calculation gives a contact hyperfine field of size 3.3 T.", "By Löwdin's projections, Sb's valence shell holds 1.68 s and 3.64 p electrons, of which the p orbital along the axis of Vzz holds 1.17 electrons, and the two across it 1.23 each on average. These counts move charge from anions to cations, so they compare only between sites with like neighbours, and to about 0.03 electron. In our tests an imbalance of under 0.2 electron followed the gradient poorly. In a few test crystals an s electron was worth about −19 mm/s of shift, and a p electron +1."]}, "run_times": {"this_property": ["r²SCAN single point with electric field gradients, 2 runs (18 atoms, spin-polarised): 73 s (252 k-points) and 2.2 min (500 k-points) on 16 vCPUs (Intel Xeon).", "r²SCAN single point (18 atoms, 324 k-points, spin-polarised): 1.9 min on 16 vCPUs (Intel Xeon).", "Together these used 85 vCPU-minutes."]}}